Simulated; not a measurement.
{"formula": "Au2CdAt4", "space_group": "I-42m", "property": "band gap", "method": {"name": "HSE06, without phonons or spin–orbit coupling, but for the values that name the coupling", "program": "dft", "known_error": "We have no test against measurement on compounds of Po or At, and in our tests on 56 of Tl, Pb or Bi, HSE06 without spin–orbit coupling missed the measured gap by 0.5 eV on average, and was usually too wide."}, "notes": ["The change that spin–orbit coupling makes to the gap is from HSE06 made self-consistent with it.", "In our tests on 16 gaps under 4 eV, HSE06 with the coupling was 0.2 eV narrower than measured on average, and it can be 1 eV narrower in an ionic crystal.", "The remaining notes are on the crystal's structure and ground state.", "Nearly all the compounds of At from which the hull is built are copies of like elements' compounds, so a missing competing phase is likelier than usual.", "Spin–orbit coupling, left out unless a result names it, is strong in At. In our r²SCAN tests it raised four astatides' formation energies by 0.2 eV per At atom, lowered KAtF₄'s by as much, and narrowed the astatides' gaps by up to 0.9 eV."], "caution": "Some of these results are doubtful; see the notes after them.", "values": {"band_gap_eV": 0.87, "gap_type": "direct", "valence_top_at": "Γ", "conduction_bottom_at": "Γ", "least_direct_gap_eV": 0.87, "band_gap_with_spin_orbit_eV": 0.0}, "structure": {"cell": {"a": 6.533, "c": 12.466}, "sites": [["Au", "4d", 0, 0.5, 0.25], ["Cd", "2a", 0, 0, 0], ["At", "8i", 0.2269, 0.2269, 0.3841]], "relaxed_in": "r²SCAN+rVV10", "starting_structure": "a guess, made by putting other elements into a known structure and scaling its cell"}, "ground_state": {"method": "r²SCAN+rVV10", "program": "dft", "energy_above_hull_meV_per_atom": 151, "band_gap_eV": 0.34, "band_gap_with_spin_orbit_eV": 0.0, "magnetic_order": "none"}, "notes_on_the_results": {"notes": ["With the coupling, any gap is under 0.05 eV."]}, "run_times": {"this_property": ["HSE06 single point with band energies, 2 runs (7 atoms): 12 s (32 k-points, bands at 1 k-point) and 45 s (75 k-points, bands at 2 k-points) on 16 vCPUs.", "HSE06+SOC single point with band energies, 4 runs (7 atoms, 75 k-points): from 7.7 min (bands at 3 k-points) to 23 min (bands at 10 k-points) on 32 vCPUs (Intel Xeon), summing to 52 min.", "Together these used 28 vCPU-hours."]}}